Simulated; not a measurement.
{"formula": "CaMgCuAl", "space_group": "C2/m", "property": "plasma frequency and Fermi velocity", "method": {"name": "r²SCAN", "program": "The DFT code and BoltzTraP2 26.3.1", "known_error": "In our tests on 28 metals, its plasma frequencies missed the measured ones by 13% in the median and were mostly too high, most of all in the magnets Fe and FeSn, at 1.7 and 2.6 times the measured."}, "notes": ["BoltzTraP2 interpolated the bands from 2620 irreducible k-points. The sums over the Fermi surface are at 300 K, without spin–orbit coupling. The plasma frequency is Drude's, unscreened. All electrons are taken to have one mean free path λ, which isn't calculated. Correlations that make electrons heavier are left out."], "values": {"plasma_frequency_eV": 4.78, "rms_fermi_velocity_1e5_m_per_s": 5.64, "resistivity_times_mean_free_path_1e-16_ohm_m2": 12.9, "lowest_plasma_frequency_eV": 3.86, "highest_plasma_frequency_eV": 5.81, "resistivity_times_mean_free_path_along_best_axis_1e-16_ohm_m2": 9.06, "resistivity_times_mean_free_path_along_worst_axis_1e-16_ohm_m2": 18.8}, "structure": {"cell": {"a": 11.411, "b": 4.15, "c": 7.185, "beta": 86.66}, "sites": [["Ca", "4i", 0.0556, 0, 0.2282], ["Mg", "4i", 0.3435, 0, 0.4337], ["Cu", "4i", 0.3911, 0, 0.0642], ["Al", "4i", 0.2234, 0, 0.8514]], "relaxed_in": "r²SCAN", "starting_structure": "a calculated one from the Open Quantum Materials Database"}, "ground_state": {"method": "r²SCAN", "program": "dft", "energy_above_hull_meV_per_atom": 64, "magnetic_order": "none"}, "notes_on_the_results": {"notes": ["The plasma frequency is 5.81 eV along b, 4.48 along c and 3.86 normal to the bc plane, with a root mean square of 4.78. On their own k-mesh, these sums have 0.58 states per eV and atom at the Fermi level.", "The resistivity times λ is 9.06 × 10⁻¹⁶ Ω m² along b, 14.5 at 6° from c and 18.8 at 6° from the normal to the bc plane, with a harmonic mean of 12.9."]}, "run_times": {"this_property": ["r²SCAN single point with band energies, 8 runs (8 atoms, 288 k-points): from 9 s (bands at 353 k-points) to 23 s (bands at 1,310 k-points) on 16 vCPUs, summing to 1.9 min.", "BoltzTraP2, band interpolation and Boltzmann transport, 4 runs (8 atoms, 5 bands): from 8 s (137 irreducible k-points) to 49 s (2,620 irreducible k-points) on 4 vCPUs (AMD EPYC), summing to 77 s.", "Together these used 36 vCPU-minutes."]}}